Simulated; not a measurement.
{"formula": "KGeO(PO4)", "space_group": "Pna2_1", "property": "point defect", "of": {"defect": "Tm on K's site", "site": ["K", "4a", 0.1192, 0.779, 0.253]}, "method": {"name": "r²SCAN supercell at one k-point, searched from several starting structures in PBEsol, corrected for its size, and set against HSE06's band edges, with the 4f electrons of Tm held in the core, as many as Tm³⁺ has", "program": "VASP 6.6.1, with our DFT code for the band edges and the permittivity, and pydefect 0.10.1 for the correction", "known_error": "This sort of defect wasn't checked systematically, but donors' levels deeper than 0.1 eV were 0.4 eV from measured ones on average, and anion vacancies' 0.6 eV; any level at which the 4f shell of Tm gains or loses an electron is missing, and so is any charge that needs one; formation energies were 0.5 eV off for Schottky and Frenkel pairs, nearly all in halides, and a like calculation of neutral oxygen vacancies was 0.8 eV off."}, "notes": ["Charges from +2 to 0 were calculated, in a supercell of 128 atoms whose images lie 11.9 Å apart. There, at one mean-value k-point, away from Γ, VASP relaxed twelve defect structures with PBEsol, and then, with r²SCAN, the best at each charge that the defect held. A relaxation stops, often at its first step in the second functional, once it is predicted to gain under 4 meV more in the first or 8 meV in the second, and that gain is counted. One that runs out of steps may have up to 50 meV left. The size correction (after Kumagai and Oba) uses a static permittivity of 7.8 to 8.9 by axis. Of two sites it is on the one that is lowest at a charge of +2, by 0.68 eV in PBEsol. Its other charges were started only there, and on another site its levels may differ.", "The remaining notes are on the crystal's structure and ground state.", "The gap in r²SCAN is typically 20 to 30% too narrow, by our tests."], "caution": "Some of these results are doubtful; see the notes after them.", "structure": {"cell": {"a": 12.619, "b": 6.305, "c": 10.069}, "sites": [["K", "4a", 0.1087, 0.1889, 0], ["K", "4a", 0.1192, 0.779, 0.253], ["Ge", "4a", 0.1294, 0.498, 0.5641], ["Ge", "4a", 0.2489, 0.754, 0.8131], ["P", "4a", 0.0024, 0.6668, 0.8144], ["P", "4a", 0.1799, 0.0037, 0.5623], ["O", "4a", 0.0141, 0.4831, 0.4336], ["O", "4a", 0.0172, 0.5262, 0.6899], ["O", "4a", 0.0986, 0.812, 0.837], ["O", "4a", 0.0957, 0.1933, 0.2912], ["O", "4a", 0.1098, 0.1961, 0.5934], ["O", "4a", 0.109, 0.8115, 0.5323], ["O", "4a", 0.2235, 0.4668, 0.4302], ["O", "4a", 0.2298, 0.5465, 0.6881], ["O", "4a", 0.243, 0.46, 0.1773], ["O", "4a", 0.2456, 0.5413, 0.9432]], "relaxed_in": "r²SCAN", "starting_structure": "a measured one from the Crystallography Open Database"}, "values": {"host_band_gap_eV": 5.64, "stable_charges": [2, 0], "further_charges_may_be_stable": true, "transition_levels": [{"charges": "+2/0", "above_valence_band_eV": 3.91, "below_conduction_band_eV": 1.73}], "formation_energy_with_fermi_level_at_valence_band_top_eV": {"+2": -3.29, "+1": 1.01, "0": 4.53}, "formation_energy_with_fermi_level_in_mid_gap_eV": 2.35, "growth_for_these_energies": {"favours_the_defect": "most", "chemical_potentials_from_elements_at_0_K_eV": {"Tm": -7.15, "K": -2.24}, "in_equilibrium_with": ["elemental Ge", "solid GeO₂ from the Materials Project", "solid TmPO₄ from the Materials Project"]}, "capture_of_a_carrier": {"charge_before": 0, "captures": "hole", "zero_phonon_line_eV": 3.51, "relaxation_energy_eV": 1.53, "mean_phonon_energy_meV": 64, "huang_rhys_factor": 23.9, "classical_barrier_to_nonradiative_capture_eV": 0.64, "emission_peak_if_radiative_eV": 1.98, "emission_width_at_300_K_eV": 0.8}}, "ground_state": {"method": "r²SCAN", "program": "our DFT code", "energy_above_hull_meV_per_atom": 0, "magnetic_order": "none"}, "notes_on_the_results": {"notes": ["Aligned by the mean electrostatic potential, HSE06's valence-band top lies 0.88 eV below r²SCAN's, and its conduction-band bottom 0.38 eV above r²SCAN's, whose gap is 4.38 eV with the supercell's settings. Unless it is said below, a deep level stays put while those edges move, so its depth changes by that edge's shift.", "The level (+2/0) takes more than one electron at once (negative U), and there the charge +1 lies 0.40 eV higher.", "At a charge of +2, it has 7 O at 2.24 to 2.74 Å, where K had 8 O at 2.63 to 3.05 Å (of which 1 O is now 2.96 Å away), and lies 0.8 Å off the site. At a charge of 0, it has 7 O at 2.00 to 2.96 Å, where K had 8 O at 2.63 to 3.05 Å (of which 1 O is now 3.04 Å away), and lies 0.7 Å off the site, and 3 O atoms have moved 0.6 to 0.8 Å off their sites.", "At a charge of 0 the defect can capture a hole from the valence-band top, which frees 3.51 eV. The atoms then move, by 4.3 amu^½ Å in mass-weighted distance, and give 1.53 eV to phonons, so the emission peaks at 1.98 eV. Of that relaxation, 0.33 eV is the correction for the cell's size, mostly for the ions' polarisation beyond it. The motion and its forces are only those within the cell. By the forces that set off that motion, the phonons' mean energy is 64 meV, and so the Huang–Rhys factor is 24. That makes the band 0.74 eV wide at half its height in the cold, and 0.80 eV at 300 K. The two states' parabolas cross 0.64 eV up, which is the classical barrier to capture without light. Any error in HSE06's gap passes into these energies. This capture is at the level (+1/0), 3.51 eV above the valence-band top and 2.13 eV below the conduction-band bottom. That isn't among the levels above, since the state at a charge of +1 misses being stable by 0.40 eV where it comes nearest. In that state, with one unpaired electron and 45% of the atoms' spin on one Ge, it has 7 O at 2.06 to 2.95 Å, where K had 8 O at 2.63 to 3.05 Å (of which 1 O is now 3.05 Å away), and lies 0.7 Å off the site. Stiff modes rule the phonons' mean energy, so the Huang–Rhys factor is a lower bound. This isn't the light of a transition within Tm's own d or f shells, which wasn't calculated. The hole is taken from its band's edge, though by this method it first traps itself in this crystal, by 1.18 eV, which would lower the zero-phonon line by as much. In our tests in GaN, this method's emission peaks were 0.15 to 0.9 eV too low.", "The 4f electrons of Tm are held in the core, so any band edge, level or trapping that they would bring is left out. No run was made at a negative charge, since the search stops where PBEsol shows no level of the defect's own for more electrons, so such a state isn't ruled out.", "O₂ is taken as no richer than at 1000 K and 1 bar, and all else is at 0 K. With the Fermi level less than 1.65 eV above the valence-band top its energy is below zero, so it would form until it had pushed the Fermi level back.", "Only the nearest neighbours are listed, so longer bonds may be left out. HSE06 often makes so wide a gap too narrow, by a few tenths of an eV or, in the widest, by over 2 eV, so levels may lie further from one edge or both than is given, and one just inside the true gap may be missed. The edges' error also passes into the formation energies of charged states, and of those with a shallow or localised carrier."]}, "run_times": {"this_property": ["Our DFT code, r²SCAN single point (64 atoms, 12 k-points): 59 s on 4 vCPUs (Intel Xeon).", "Our DFT code, HSE06 single point (64 atoms, 12 k-points): 2.4 min on 32 vCPUs (AMD EPYC).", "Our DFT code, r²SCAN single point with band energies (64 atoms, 45 k-points, bands at 4 k-points): 45 s on 16 vCPUs (Intel Xeon).", "Our DFT code, r²SCAN DFPT Γ-point phonons, permittivity and Born charges with their ground state (64 atoms, 12 k-points, further k-points of its own for the field's response): 5.9 min on 16 vCPUs (Intel Xeon).", "pydefect, finite-size charge corrections, 11 runs: 2 to 3 s each on 4 vCPUs (AMD EPYC), summing to 26 s.", "Its runs, timed or not, include those on the perfect crystal, and any on an element, but not those behind its hull of competing phases."]}}